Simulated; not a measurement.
{"formula": "ZrFe6P4", "space_group": "P-6m2", "property": "magnetic moments under pressure", "method": {"name": "r²SCAN, from cells of slightly less and more volume with the shape and atoms relaxed, at 0 K", "program": "dft", "known_error": "In our tests of r²SCAN on three strongly magnetic metals, the net moment's fall with pressure was within 12% of the measured one in two of them, but three times too small in YFe₂, and in 29 crystals whose d ln m/d ln V was 1 or more, another meta-GGA found no magnetic order in half, and typically differed by a factor of two in the rest."}, "notes": ["The remaining notes are on the crystal's structure and ground state.", "r²SCAN puts the magnetic metals Cr, Fe and Co too low in energy beside many of their compounds, so one that has been made can seem unstable, most of all where that element is among its competing phases.", "r²SCAN can give a metal moments that are too large, or that the real one lacks, and can choose the wrong order."], "caution": "The crystal's structure or ground state is in some doubt; see the notes after the results.", "structure": {"cell": {"a": 6.533, "c": 3.547}, "sites": [["Zr", "1a", 0, 0, 0], ["Fe", "3j", 0.5407, 0.4593, 0], ["Fe", "3k", 0.2025, 0.7975, 0.5], ["P", "1c", "1/3", "2/3", 0], ["P", "3k", 0.8171, 0.1829, 0.5]], "relaxed_in": "r²SCAN", "starting_structure": "a guess, made by putting other elements into another crystal's structure, and relaxing or resizing it with learned potentials"}, "values": {"log_moment_slope_with_log_volume": 3.02, "hydrostatic_bulk_modulus_GPa": 151}, "ground_state": {"method": "r²SCAN", "program": "dft", "energy_above_hull_meV_per_atom": 45, "magnetic_order": "antiferromagnetic"}, "notes_on_the_results": {"notes": ["With 2% less and more volume (steps of 0.02 in ln V), and the shape and atoms relaxed, in the same magnetic order, the pressure changes by +3.19 and −2.86 GPa, which is a bulk modulus of 151 GPa. Each 1% of volume changes a by 0.35% and c by 0.30%.", "The integral of the spin density's size, which is 1.02 μB per atom, changes by −6.11% when squeezed and by +5.99% when stretched, so d ln m/d ln V is 3.02.", "The remaining notes are on the crystal's structure and ground state.", "In its magnetic order, a distortion shifts atoms by up to 0.03 Å, which is averaged out in the structure that is given."]}, "run_times": {"this_property": ["r²SCAN relaxation in a fixed cell, 5 runs (22 atoms, 448 k-points, spin-polarised): from 56 s (2 steps) to 82 s (4 steps) on 16 vCPUs (AMD EPYC), summing to 5.5 min."]}}